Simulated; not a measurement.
{"series": "Knocking Si, kicked without its ligands, off amorphous SiO₂, along the normal", "what_changes": "the face and its ending, and with them the slab", "about": "These values are gathered from the members' own records, and the series may have further members that aren't given here. A pair of members is compared in the methods that have both. The methods disagree on it if two put it in opposite orders, each by more than any stated margin, and it's otherwise too close to tell if one is within that margin. Signs are counted likewise. A percentage is null where the mean size is within the margin. Agreement between methods doesn't show that they're right.", "quantities": [{"quantity": "the frozen removal energy, in eV", "methods_and_checks": ["In VASP, on few k-points. The energy to take the kicked atoms far away with every atom frozen, theirs and the slab's, as single points on the r²SCAN structure. The slab and the free atoms are each neutral, and each the lowest that a few starting spins led to. The other methods start from r²SCAN's electronic states, and only rVV10 has long-range dispersion. Nothing relaxes, so it's more than a desorption energy. It can't be measured."], "members": [{"member": "a rearranged form of amorphous SiO₂ with F: Si from atom 89, with 4 bonds to F and O", "r²SCAN": 22.13, "r²SCAN+rVV10": 22.25, "PBEsol": 22.43, "RPBE": 20.58, "HSE06": 21.98}, {"member": "a rearranged form of amorphous SiO₂ with OH: Si from atom 87, with 4 bonds to O", "note": "Its own record lists doubts.", "r²SCAN": 21.07, "r²SCAN+rVV10": 21.2, "PBEsol": 21.32, "RPBE": 19.51, "HSE06": 21.03}], "agreement": {"margin": 0.1, "all methods": {"on_each_member's_sign": {"agree": 2, "disagree": 0}, "on_each_pair's_order": {"agree": 1, "disagree": 0}}, "r²SCAN+rVV10 against r²SCAN": {"on_each_member's_sign": {"agree": 2, "disagree": 0}, "on_each_pair's_order": {"agree": 1, "disagree": 0}, "mean_difference": 0.125, "mean_absolute_difference_as_percent_of_the_mean_size": 0.6, "mean_absolute_difference_in_changes_between_members_as_percent_of_their_mean_size": 0.9}, "PBEsol against r²SCAN": {"on_each_member's_sign": {"agree": 2, "disagree": 0}, "on_each_pair's_order": {"agree": 1, "disagree": 0}, "mean_difference": 0.275, "mean_absolute_difference_as_percent_of_the_mean_size": 1.3, "mean_absolute_difference_in_changes_between_members_as_percent_of_their_mean_size": 4.7}, "RPBE against r²SCAN": {"on_each_member's_sign": {"agree": 2, "disagree": 0}, "on_each_pair's_order": {"agree": 1, "disagree": 0}, "mean_difference": -1.55, "mean_absolute_difference_as_percent_of_the_mean_size": 7.2, "mean_absolute_difference_in_changes_between_members_as_percent_of_their_mean_size": 0.9}, "HSE06 against r²SCAN": {"on_each_member's_sign": {"agree": 2, "disagree": 0}, "on_each_pair's_order": {"agree": 1, "disagree": 0}, "mean_difference": -0.095, "mean_absolute_difference_as_percent_of_the_mean_size": 0.4, "mean_absolute_difference_in_changes_between_members_as_percent_of_their_mean_size": 10.4}}}]}